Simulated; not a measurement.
{"formula": "Er2S3", "space_group": "Pnma", "property": "refractive index and optical absorption", "method": {"name": "r²SCAN by independent particles, moved to HSE06's gap, without excitons, local fields, phonons or spin–orbit coupling", "program": "our DFT code"}, "notes": ["The 4f electrons of Er are held in the core, so every transition from or to them is missing, and the real crystal can absorb light below these onsets.", "The onsets share the error of HSE06's gap. In our tests on six semiconductors with 4f electrons in the core, HSE06's gap was narrower than the measured one, mostly an edge of absorption, by 0.35 eV on average and by up to 0.6.", "The remaining notes are on the crystal's structure and ground state.", "A real form can lie above another if it is made at high pressure or temperature. DFT can also misrank two forms, as r²SCAN puts rutile above anatase, and hcp Co above bcc.", "Er is calculated as trivalent, with its 4f electrons held in the core, so their moment and levels are left out. Its PAW file is pslibrary's, regenerated with an added f projector that was set by agreement with VASP."], "caution": "Some of these results are doubtful; see the notes after them.", "values": {"refractive_index_at_long_wavelengths": 2.66, "electronic_permittivity": 7.05, "refractive_index_at_589_nm": 2.93, "refractive_index_at_589_nm_by_polarisation": {"along a": 2.9, "along b": 2.88, "along c": 3.0}, "birefringence_at_long_wavelengths": 0.065, "birefringence_at_589_nm": 0.124, "abbe_number": null, "onset_of_direct_absorption_at_1_per_μm_eV": 2.09, "onset_above_band_gap_eV": 0.71, "onset_of_direct_absorption_at_10_per_μm_eV": 2.87, "direct_absorption_at_589_nm_per_μm": 1.1, "efficiency_of_an_ideal_solar_cell_0.5_μm_thick_by_direct_absorption_percent": 13.8}, "structure": {"cell": {"a": 10.512, "b": 3.818, "c": 10.408}, "sites": [["Er", "4c", 0.0105, 0.25, 0.1868], ["Er", "4c", 0.1917, 0.25, 0.5039], ["S", "4c", 0.1187, 0.25, 0.9443], ["S", "4c", 0.2733, 0.25, 0.1944], ["S", "4c", 0.4538, 0.25, 0.8729]], "relaxed_in": "r²SCAN", "starting_structure": "a calculated one from the Materials Project"}, "ground_state": {"method": "r²SCAN", "program": "our DFT code", "energy_above_hull_meV_per_atom": 21, "magnetic_order_without_4f_moments": "none"}, "notes_on_the_results": {"notes": ["Every transition is moved up by 0.45 eV, which makes the least direct gap 1.38 eV, as in HSE06. That is also its band gap.", "The transition across r²SCAN's least direct gap, at Γ, is forbidden or nearly so: its Kane energy 2|p|²/m is under 0.01 eV. The first transition at that point whose mean Kane energy is 1 eV or more lies 1.22 eV higher.", "Direct absorption that is under 1 per μm, but can still matter in a thick piece, begins at the least direct gap of 1.38 eV.", "Some polarisation reaches 1 per μm at 2.06 eV, and at 2.15 eV all of them do, a spread of 0.08 eV. By axis, it is first reached at 2.06 eV along a, 2.15 eV along b and 2.06 eV along c.", "Up to 8 eV, the mean ε₂, smoothed, has a peak of 11 at 6.6 eV.", "Light of 589 nm lies above the direct gap, so the index there is the real part of a complex one, which we haven't tested and which can change fast with the wavelength. The mean index rises by 0.1996 from 656 to 486 nm, for an Abbe number of 9.7, which doesn't count, since the crystal absorbs at or near those wavelengths.", "Sunlight (AM1.5G) offers 33.7 mA/cm² above the band gap of 1.38 eV, of which a film 500 nm thick on a mirror, with no reflection at its front, absorbs 14.1. With only the radiative loss of a perfect absorber with that gap, a film's efficiency would be 13.8%.", "The remaining notes are on the crystal's structure and ground state.", "The crystal lies 21 meV per atom above another structure of this formula, one built by analogy with a form of Tm₂S₃, in space group Ia-3.", "At its size, the gap in r²SCAN is typically 20 to 40% too narrow, by our tests, and can be under half the real one."], "on_the_method": {"known_error": "We have no test with 4f electrons held in the core, and in our tests on 54 other crystals with direct gaps over 1.2 eV, it missed the refractive index measured below the gap by 3% on average."}}, "run_times": {"this_property": ["Our DFT code, HSE06 single point with band energies (20 atoms, 63 k-points, bands at 3 k-points): 3.8 min on 32 vCPUs (AMD EPYC).", "Our DFT code, r²SCAN single point with independent-particle optics, 2 runs (20 atoms, 84 k-points): 44 s (1 k-point for the optics, 69 empty bands) and 16 min (120 empty bands) on 4 vCPUs (AMD EPYC).", "Together these used 3.1 vCPU-hours."]}}